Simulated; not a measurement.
{"formula": "Lu3Ga5O12", "space_group": "Ia-3d", "property": "band gap under pressure", "method": {"name": "r²SCAN, from cells of slightly less and more volume with the shape and atoms relaxed, at 0 K", "program": "dft", "known_error": "In our tests of r²SCAN on nine mostly stiff crystals without moments, the gap's dE/d ln V was on average 1.0 eV from the measured one and its dE/dP 7 meV per GPa, though a soft crystal's error per GPa can be many times that."}, "notes": ["The remaining notes are on the crystal's structure and ground state.", "The gap in r²SCAN is typically 20 to 30% too narrow, by our tests."], "values": {"gap_slope_with_pressure_meV_per_GPa": 34.1, "gap_slope_with_log_volume_eV": -6.22, "least_direct_gap_slope_with_log_volume_eV": -6.22, "hydrostatic_bulk_modulus_GPa": 183}, "structure": {"cell": {"a": 12.172}, "sites": [["Lu", "24c", 0.125, 0, 0.25], ["Ga", "16a", 0, 0, 0], ["Ga", "24d", 0.375, 0, 0.25], ["O", "96h", 0.0266, 0.0569, 0.6505]], "relaxed_in": "r²SCAN", "starting_structure": "a calculated one from the Materials Project"}, "ground_state": {"method": "r²SCAN", "program": "dft", "energy_above_hull_meV_per_atom": 0, "band_gap_eV": 4.05, "magnetic_order": "none"}, "notes_on_the_results": {"notes": ["With 2% less and more volume (steps of 0.02 in ln V), and the shape and atoms relaxed, the pressure changes by +3.82 and −3.48 GPa, which is a bulk modulus of 183 GPa.", "The r²SCAN gap changes by +124 meV when squeezed and by −124 meV when stretched, so dE/d ln V is −6.22 eV and dE/dP is 34.1 meV per GPa.", "The gap stays direct, so the least direct gap has nearly the same slope."]}, "run_times": {"this_property": ["r²SCAN relaxation in a fixed cell, 3 runs (80 atoms, 4×4×4 k-mesh): from 36 s (1 step) to 70 s (4 steps) on 16 vCPUs (AMD EPYC), summing to 2.9 min.", "r²SCAN single point with band energies, 6 runs (80 atoms, 3×3×3 k-mesh, bands at 16 k-points): 29 to 33 s each on 16 vCPUs (AMD EPYC), summing to 3.0 min.", "Together these used 95 vCPU-minutes."]}}